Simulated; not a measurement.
{"formula": "Hf2CoGa", "space_group": "P2_1/m", "property": "Bader charges", "method": {"name": "r²SCAN, with Bader's analysis of the density", "program": "our DFT code", "known_error": "In our tests on over 100 crystals, our DFT code's and VASP's mean charges of an element differed by 0.01 e in the median, and by about 0.3 e at most, in perchlorates, where our DFT code's match a calculation with all the electrons."}, "notes": ["A Bader charge is not an oxidation state: in a salt it's usually smaller, and in an alloy it also counts how the atoms share the space.", "Our own script averages the atoms' charges, and gives any maximum of the density on a bond between two like atoms of a non-metal or metalloid to those atoms.", "Electrons between the atoms, as in an electride, count as an atom's unless the density has a maximum there.", "The values leave out spin–orbit coupling.", "The remaining notes are on the crystal's structure and ground state.", "r²SCAN puts the magnetic metals Cr, Fe and Co too low in energy beside many of their compounds, so one that has been made can seem unstable, most of all where that element is among its competing phases."], "caution": "The crystal's structure or ground state is in some doubt; see the notes after the results.", "values": {"mean_charges_e": {"Hf": 1.43, "Co": -1.58, "Ga": -1.27}, "mean_basin_volumes_Å3": {"Hf": 15.0, "Co": 18.7, "Ga": 20.4}}, "structure": {"cell": {"a": 5.389, "b": 4.024, "c": 6.818, "beta": 110.62}, "sites": [["Hf", "2e", 0.1909, 0.25, 0.4363], ["Hf", "2e", 0.2276, 0.25, 0.9125], ["Co", "2e", 0.6549, 0.25, 0.2938], ["Ga", "2e", 0.6661, 0.25, 0.7835]], "relaxed_in": "r²SCAN", "starting_structure": "a guess, made by putting other elements into a known structure and scaling its cell"}, "ground_state": {"method": "r²SCAN", "program": "our DFT code", "energy_above_hull_meV_per_atom": 82, "magnetic_order": "antiferromagnetic"}, "notes_on_the_results": {"notes": ["The remaining notes are on the crystal's structure and ground state.", "Only some starts reach its moments, and DFT often gives such a metal moments that the real one lacks, so this one's may not be real."]}, "run_times": {"this_property": ["Our DFT code, r²SCAN single point with Bader charges (8 atoms, 630 k-points, spin-polarised): 2.7 min on 16 vCPUs (AMD EPYC)."]}}